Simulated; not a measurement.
{"formula": "MgNi6Ge6", "space_group": "P6/mmm", "property": "phonon-limited electrical resistivity", "method": {"name": "An attempt at harmonic phonons and their coupling to the electrons by linear response in r²SCAN, without spin–orbit coupling", "program": "dft", "known_error": "In our tests, several metals that have been made had an imaginary phonon in PBEsol, and of the 48 that didn't, three had one in r²SCAN."}, "structure": {"cell": {"a": 5.042, "c": 7.79}, "sites": [["Mg", "1a", 0, 0, 0], ["Ni", "6i", 0.5, 0, 0.2504], ["Ge", "2c", "1/3", "2/3", 0], ["Ge", "2d", "1/3", "2/3", 0.5], ["Ge", "2e", 0, 0, 0.3397]], "relaxed_in": "r²SCAN", "starting_structure": "a calculated one from the Materials Project"}, "values": {"resistivity_300K_microohm_cm": null}, "ground_state": {"method": "r²SCAN", "program": "dft", "energy_above_hull_meV_per_atom": 74, "magnetic_order": "none"}, "notes_on_the_results": {"notes": ["No value is given. In r²SCAN it has an imaginary harmonic phonon, of 10.2i meV at Γ. The crystal may distort, or be held by its atoms' own motion, or the functional may be wrong. In that phonon, Ni has 100% of the atoms' mean square displacement. That displacement is 100% in the plane of a and b. Of the mean square motion between Ni and its nearest neighbours (Ge and Ni), 10% is along the bonds and the rest across them."]}, "run_times": {"this_property": ["r²SCAN single point, 2 runs (13 atoms): 7 s (75 k-points) and 21 s (700 k-points) on 4 vCPUs (AMD EPYC).", "r²SCAN relaxation (13 atoms, 320 k-points, 3 steps): 8 s on 16 vCPUs (AMD EPYC).", "r²SCAN DFPT electron–phonon coupling with its ground state, Boltzmann resistivity and Eliashberg equations, stopped early after an imaginary phonon (13 atoms, 144 k-points, 18-point q-mesh): 3.0 min on 60 vCPUs (Intel Xeon).", "Together these used 3.0 vCPU-hours."]}}